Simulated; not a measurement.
{"formula": "C24H14O", "space_group": "P2_1", "property": "orbital make-up of the electronic states", "method": {"name": "r²SCAN+rVV10, with Löwdin's projections of the states", "program": "our DFT code", "known_error": "In our tests on 61 crystals, our DFT code and VASP agreed within 0.05 eV on a centre and 1 point on a share nine times in ten, but another choice of orbitals often changes a share by 10 to 60% of itself, and typically moves a centre by 0.1 eV, or by 0.3 for an early metal's d and 0.7 for a metal's p."}, "notes": ["Our DFT code projects the states on free atoms' orbitals, made orthogonal by Löwdin's method, and our own script averages over energy, so counts and shares are approximate.", "A shell's centre is the mean energy of the middle 80% of its filled states, over all its element's atoms, and its marks are the means around their 10% and 90% points. Its count includes its share of the bonds, so a formally empty shell has one too.", "Energies are from the valence-band top, and states are counted down to −12 eV. A shell may have gaps between its marks, so its centre is a mean and needn't be a level. Weight in a distant band can pull a mark far out, and the centre too.", "The shares of the highest filled and the lowest empty state are means over any states that are degenerate with them. Those within 0.3 eV can differ, since a flatter band nearby can outweigh that state.", "The rest of the states lies in shells that aren't named, such as most elements' outer s, or in no orbital, as between the atoms.", "The remaining notes are on the crystal's structure and ground state.", "In a crystal of molecules, the gap in r²SCAN+rVV10 was typically 35 to 45% narrower than by G₀W₀ in our tests."], "caution": "Some of these results are doubtful; see the notes after them.", "structure": {"cell": {"a": 11.006, "b": 4.86, "c": 13.529, "beta": 101.01}, "sites": [["C", "2a", 0.0031, 0.0021, 0.3024], ["C", "2a", 0.0199, 0.5, 0.1075], ["C", "2a", 0.0236, 0.164, 0.8228], ["C", "2a", 0.0591, 0.8578, 0.2317], ["C", "2a", 0.079, 0.192, 0.3622], ["C", "2a", 0.1245, 0.3953, 0.7105], ["C", "2a", 0.1416, 0.5358, 0.0911], ["C", "2a", 0.1394, 0.1916, 0.7856], ["C", "2a", 0.1802, 0.8958, 0.2161], ["C", "2a", 0.2017, 0.2387, 0.3465], ["C", "2a", 0.2203, 0.7311, 0.1428], ["C", "2a", 0.2208, 0.6828, 0.5923], ["C", "2a", 0.2261, 0.4668, 0.663], ["C", "2a", 0.2516, 0.0982, 0.2762], ["C", "2a", 0.254, 0.0496, 0.8165], ["C", "2a", 0.2715, 0.8504, 0.8936], ["C", "2a", 0.3188, 0.7414, 0.5457], ["C", "2a", 0.3393, 0.3164, 0.6892], ["C", "2a", 0.354, 0.1087, 0.7671], ["C", "2a", 0.3817, 0.7115, 0.9211], ["C", "2a", 0.4274, 0.5864, 0.5683], ["C", "2a", 0.4364, 0.3792, 0.6388], ["C", "2a", 0.4656, 0.9632, 0.7968], ["C", "2a", 0.4799, 0.7682, 0.872], ["H", "2a", 0.0349, 0.8411, 0.9356], ["H", "2a", 0.1063, 0.4537, 0.4704], ["H", "2a", 0.1389, 0.8099, 0.5763], ["H", "2a", 0.1731, 0.4043, 0.0362], ["H", "2a", 0.1969, 0.804, 0.9322], ["H", "2a", 0.2561, 0.3933, 0.3933], ["H", "2a", 0.313, 0.757, 0.1278], ["H", "2a", 0.3109, 0.9094, 0.4921], ["H", "2a", 0.3456, 0.1403, 0.2671], ["H", "2a", 0.3927, 0.5576, 0.9801], ["H", "2a", 0.4331, 0.1588, 0.1065], ["H", "2a", 0.4572, 0.5038, 0.2399], ["H", "2a", 0.5048, 0.6304, 0.5318], ["H", "2a", 0.4781, 0.7633, 0.3442], ["O", "2a", 0.0406, 0.3349, 0.4358]], "relaxed_in": "r²SCAN+rVV10", "starting_structure": "a measured one from the Crystallography Open Database"}, "values": {"filled_shells": {"C 2p": {"electrons_per_atom": 2.8, "centre_eV": -5.07, "lower_mark_eV": -9.9, "upper_mark_eV": -1.2}, "H 1s": {"electrons_per_atom": 0.7, "centre_eV": -6.33, "lower_mark_eV": -10.4, "upper_mark_eV": -3.3}, "O 2p": {"electrons_per_atom": 4.6, "centre_eV": -5.76, "lower_mark_eV": -10.3, "upper_mark_eV": -2.2}}, "shares_within_0.3_eV_of_the_valence_band_top_percent": {"C 2p": 96, "O 2p": 3, "the rest": 1}, "shares_within_0.3_eV_of_the_conduction_band_bottom_percent": {"C 2p": 94, "O 2p": 3, "the rest": 3}, "shares_of_the_highest_filled_state_percent": {"C 2p": 96, "O 2p": 3, "the rest": 1}, "shares_of_the_lowest_empty_state_percent": {"C 2p": 93, "O 2p": 3, "the rest": 3}}, "ground_state": {"method": "r²SCAN+rVV10", "program": "our DFT code", "energy_above_hull_meV_per_atom": 167, "magnetic_order": "none"}, "notes_on_the_results": {"notes": ["What a shell has below the lowest energy that is counted, as in the 2s bands of N, O and F, is left out, so its count can be short. That limit may run through a band here, so the marks and centres of H 1s and O 2p may depend on it."]}, "run_times": {"this_property": ["Our DFT code, r²SCAN+rVV10 single point with density of states (78 atoms, 45 k-points, 300-point k-mesh for the density of states): 7.9 min on 16 vCPUs (Intel Xeon)."]}}